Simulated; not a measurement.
{"subject": "Segregation of Al in place of Ni to the coincidence interface of NiAl(110) with O-terminated α-quartz SiO2(0001)", "series": ["Guests in place of Ni at the coincidence interface of NiAl(110) with O-terminated α-quartz SiO2(0001), in which the guest changes", "Al in place of Ni at the interfaces of NiAl (CsCl type), in which the other material or the faces that meet changes"], "method": "Plane-wave PAW r²SCAN, at a cutoff of 540 eV, with no spin–orbit coupling, zero-point energy or entropy. The periodic cell has 320 sites and one guest for every 1.74 nm² of the interface, 8.6 Å from its images. Its size is fixed, and its second interface, whose atoms are held, is 12.1 Å away across the NiAl. The learned potential PET-MAD proposed forms at the interface from 114 starts. r²SCAN relaxed 8 of those forms, mostly the likeliest to be lowest. The perfect crystal, in a cell of 128 sites, was searched likewise. A guest beside a vacancy wasn't tried, and a large one may lie lower there. Nor was it tried on the sites of the SiO2 or inside that, where it may lie lower. Relaxations ran to 0.015 eV/Å, looser than the program's default, on 2 k-points with a Gaussian smearing of 0.25 eV. Each energy is a single point on 14 k-points, at a smearing of 0.15 eV, with a search for lower electronic states, extrapolated to no smearing. In those the program solves a few k-points and interpolates to the rest, which isn't its default, and the search's trials take a coarser mesh. The other cells' meshes are about as dense. The other methods are such single points on r²SCAN's lowest structures, scaled to their own volume of NiAl: PBEsol (510 eV, lengths × 0.9993) and RPBE (510 eV, lengths × 1.0186). Neighbours are an element's atoms up to 1.25 times as far as its nearest. A Bader charge is left out where the program warned that the basins are ill-defined. A segregation energy is a form's energy less that of the guest's lowest form in the perfect crystal, so a negative one means that the interface binds it. Whether the guest would dissolve or precipitate isn't tested.", "known_errors": "In our tests on 6 cases at interfaces, twice the area moved the lowest segregation energy by 0.04 eV on average (8% of the mean size, and at most 0.11 eV), and the change in the work of separation by 0.07 eV on average (8% of the mean size, and at most 0.18 eV). Harder searches on other potentials found a form over 0.05 eV lower, in the bulk or at the interface, in none of 20 random cases, and on the faces in 4 of 20. None of those tests had a compound wire or SiO2. ", "lab_check": "Too few measurements could be compared to pass or fail our segregation energies at interfaces. Against the only one, a loosely measured enthalpy at Al's interface with Al₂O₃, r²SCAN bound the guest too weakly, by 57% of the measured size.", "clean_interface": {"method": "r²SCAN", "surface_cells_of_wire_and_partner": [15, 8], "angle_between_their_shortest_lattice_vectors_deg": 30.0, "wire_strain_percent": 0, "partner_principal_strains_percent": [2.9, 0.8], "wire_thickness_A": 12.1, "partner_thickness_A": 10.9, "wire_atoms_in_a_full_layer": 30, "wire_atoms_added_at_the_interface": 4, "wires_outer_layers": [{"atoms": 5, "spacing_from_the_partners_first_layer_A": 0.46}, {"atoms": 29, "spacing_from_the_partners_first_layer_A": 2.39}], "pairs_across_the_interface": {"Al-O": {"shortest_A": 1.72, "within_2.24_A": {"pairs_per_nm2": 14.4, "mean_A": 1.88}}, "Al-Si": {"shortest_A": 2.82}, "Ni-O": {"shortest_A": 2.18, "within_2.28_A": {"pairs_per_nm2": 1.1, "mean_A": 2.21}}, "Ni-Si": {"shortest_A": 3.21}}, "work_of_separation_J_m2": 5.68, "parted_face": "The faces keep the interface's own arrangement or number of atoms, so they aren't both perfect.", "work_of_adhesion_against_a_perfect_face_J_m2": 5.0, "work_of_parting_one_layer_within_the_wire_J_m2": 3.37, "bonds_that_the_partners_bare_face_formed_A": {"O-O": [1.44, 1.61, 1.61, 1.61, 1.61, 1.62, 1.62]}, "partner": "Every layer of it has distorted, by 0.31 to 1.19 Å.", "found_by": "learned potentials' searches over translations and the number of the wire's formula units, with the lowest forms relaxed in r²SCAN. The orientation and termination were chosen, and the interface was kept sharp.", "antisites": "The clean interface already has Ni on sites of the crystal's Al (1.3 to 1.6 Å from the plane). Sites here are named by their atoms in the clean cell. So a guest or vacancy in such an atom's place is really on the other sublattice, and its binding includes that antisite's removal, while the other element in its place restores the crystal's order."}, "in_the_perfect_crystal": [{"form": "in place of Ni", "r²SCAN": {"site_without_the_guest": {"neighbours": "8 Al at a mean 2.48 Å and 6 Ni at a mean 2.86 Å", "Voronoi_volume_A3": 11.7}, "guest_to_neighbours_A": {"Al": [2.6, 2.6, 2.6, 2.6, 2.6, 2.6, 2.6, 2.6], "Ni": [2.8, 2.8, 2.8, 2.8, 2.8, 2.8]}, "guest_Voronoi_volume_A3": 12.7, "largest_move_of_the_host_A": 0.12, "guest_Bader_charge_e": 0.04}}], "at_the_interface": [{"form": "in place of Ni, 1.6 Å from the plane", "such_places_per_nm2": 0.57, "r²SCAN": {"site_without_the_guest": {"neighbours": "5 Ni at a mean 2.43 Å and 5 Al at a mean 2.67 Å", "Voronoi_volume_A3": 14.8}, "guest_to_neighbours_A": {"Ni": [2.41, 2.42, 2.42, 2.43, 2.45], "Al": [2.67, 2.84, 2.87, 2.91, 2.95]}, "guest_Voronoi_volume_A3": 16.1, "largest_move_of_the_host_A": 0.52, "guest_Bader_charge_e": 1.56, "segregation_energy_eV": -2.65}}, {"form": "in place of Ni, 1.3 Å from the plane", "such_places_per_nm2": 0.57, "r²SCAN": {"site_without_the_guest": {"neighbours": "6 Al at a mean 2.73 Å and 6 Ni at a mean 2.52 Å", "Voronoi_volume_A3": 13.0}, "guest_to_neighbours_A": {"Ni": [2.41, 2.43, 2.43, 2.45, 2.47, 2.57], "Al": [2.77, 2.83, 2.84, 2.88, 2.89, 3.09]}, "guest_Voronoi_volume_A3": 14.1, "largest_move_of_the_host_A": 0.42, "guest_Bader_charge_e": 1.66, "segregation_energy_eV": -2.4}}, {"form": "in place of Ni, 1.4 Å from the plane", "such_places_per_nm2": 0.57, "r²SCAN": {"site_without_the_guest": {"neighbours": "4 Al at a mean 2.64 Å and 6 Ni at a mean 2.47 Å", "Voronoi_volume_A3": 12.4}, "guest_to_neighbours_A": {"Ni": [2.4, 2.43, 2.46, 2.48, 2.51, 2.53], "Al": [2.49, 2.73, 2.81, 2.88, 2.95]}, "guest_Voronoi_volume_A3": 13.2, "largest_move_of_the_host_A": 0.19, "segregation_energy_eV": -2.3}}, {"form": "in place of Ni, 1.4 Å from the plane", "such_places_per_nm2": 0.57, "r²SCAN": {"site_without_the_guest": {"neighbours": "1 O at a mean 2.35 Å, 5 Al at a mean 2.46 Å and 5 Ni at a mean 2.73 Å", "Voronoi_volume_A3": 13.6}, "guest_off_that_site_A": 0.43, "guest_to_neighbours_A": {"O": [1.85], "Ni": [2.39, 2.62, 2.92, 2.96], "Al": [2.53, 2.7, 2.72, 2.76, 2.95]}, "guest_Voronoi_volume_A3": 14.8, "largest_move_of_the_host_A": 0.54, "segregation_energy_eV": -2.19}}, {"form": "in place of Ni, 1.4 Å from the plane", "such_places_per_nm2": 0.57, "r²SCAN": {"site_without_the_guest": {"neighbours": "1 O at a mean 2.18 Å, 6 Al at a mean 2.56 Å and 5 Ni at a mean 2.78 Å", "Voronoi_volume_A3": 12.1}, "guest_off_that_site_A": 0.47, "guest_to_neighbours_A": {"O": [1.87], "Ni": [2.33, 2.44, 2.64, 2.88]}, "guest_Voronoi_volume_A3": 12.8, "largest_move_of_the_host_A": 0.93, "guest_Bader_charge_e": 1.85, "segregation_energy_eV": -2.16}}, {"form": "off its site, 1.6 Å from the plane, with one Ni site left empty 2.0 Å away", "such_places_per_nm2": 0.57, "r²SCAN": {"site_without_the_guest": {"neighbours": "8 Al at a mean 2.52 Å and 6 Ni at a mean 2.85 Å", "Voronoi_volume_A3": 12.0}, "guest_off_that_site_A": 2.04, "guest_to_neighbours_A": {"Ni": [2.41, 2.41, 2.43, 2.46, 2.52], "Al": [2.69, 2.71, 2.72, 2.74, 3.12], "O": [3.29, 3.48, 3.75, 3.78]}, "guest_Voronoi_volume_A3": 14.7, "largest_move_of_the_host_A": 2.06, "guest_Bader_charge_e": 1.67, "segregation_energy_eV": -2.13}}, {"form": "in place of Ni, 1.4 Å from the plane (the roomiest site)", "such_places_per_nm2": 0.57, "r²SCAN": {"site_without_the_guest": {"neighbours": "6 Al at a mean 2.50 Å and 4 Ni at a mean 2.80 Å", "Voronoi_volume_A3": 15.5}, "guest_to_neighbours_A": {"Ni": [2.54, 2.55, 2.66, 2.8], "Al": [2.64, 2.65, 2.68, 2.73, 2.81, 2.84], "O": [3.32, 3.61, 3.68, 3.8, 3.82, 3.95, 4.03]}, "guest_Voronoi_volume_A3": 17.0, "largest_move_of_the_host_A": 0.37, "guest_Bader_charge_e": 0.68, "segregation_energy_eV": -1.36}}, {"form": "in place of Ni, 3.4 Å from the plane (the tightest site)", "such_places_per_nm2": 0.57, "r²SCAN": {"site_without_the_guest": {"neighbours": "7 Ni at a mean 2.79 Å and 7 Al at a mean 2.46 Å", "Voronoi_volume_A3": 11.4}, "guest_off_that_site_A": 0.59, "guest_to_neighbours_A": {"Ni": [2.31, 2.37, 2.43, 2.56], "Al": [2.53, 2.54, 2.65, 2.7, 2.7, 2.75, 2.97]}, "guest_Voronoi_volume_A3": 12.5, "largest_move_of_the_host_A": 0.8, "guest_Bader_charge_e": 1.48, "segregation_energy_eV": -0.8}}], "lowest_form": {"segregation_energy_eV": {"r²SCAN": -2.65, "PBEsol": -2.55, "RPBE": -2.41}, "agreement": "The methods agree on the sign. In r²SCAN, PBEsol and RPBE the interface binds the guest. They span 0.24 eV, or 9% of the largest."}, "cohesion": {"method": "The cell is parted between its two materials by 13 Å of vacuum, with a dipole correction, and relaxed. The change in the work of separation is the guest's energy on the faces less that in its lowest form at the interface (Rice and Wang's measure), so a positive one strengthens it and a negative one embrittles it. This is ideal brittle parting, with no plasticity, and it matters only as far as the guest gathers there. r²SCAN relaxed 3 of the potential's forms on the faces. The two materials stay joined at the cell's second interface.", "lab_check": "This sort missed its lab check, of the sign of a guest's effect on adhesion. With the guest in the lowest form that counted on either face, r²SCAN (in some cases r²SCAN+rVV10) had the right sign in 12 of 13 cases where it lowers a measured adhesion, and in 6 of 11 where it raises one (3 of 11 before we found values on oxides' faces unsound, and stopped counting them). With the guest kept on the wire's face those were 9 of 13 and 9 of 11. Most of the measurements are loose, and a bare face can be far more reactive than a real one.", "doubts": ["The bare oxygen-rich face is far more reactive than a real one, and the lowest way of pairing its oxygens wasn't searched for.", "Some of these results are doubtful; see the notes after them."], "with_the_guest_on_the_face_of_the_wire": {"form": "in place of Ni, 1.9 Å beneath the outermost plane of the face of NiAl, though open to the vacuum", "r²SCAN": {"site_without_the_guest": {"neighbours": "5 Ni at a mean 2.51 Å and 5 Al at a mean 2.72 Å"}, "guest_to_neighbours_A": {"Ni": [2.41, 2.44, 2.5, 2.54, 2.57], "Al": [2.76, 2.85, 2.94, 3.0, 3.19]}, "largest_move_of_the_host_A": 0.57, "guest_Bader_charge_e": 1.5, "change_in_work_function_eV": 0.02, "segregation_energy_eV": -3.08}, "change_in_work_of_separation_eV_per_guest": {"r²SCAN": -0.44, "PBEsol": -0.47, "RPBE": -0.28}, "at_this_coverage": {"r²SCAN": {"J_m2": -0.04, "percent_of_the_clean_work": -0.7}}, "agreement": "The methods agree on the sign. In r²SCAN, PBEsol and RPBE it lowers the work of this parting, which may not be the easiest. They span 0.19 eV, or 40% of the largest."}, "with_the_guest_on_the_face_of_the_other_material": "No value is given. That parting may be the easier one.", "notes_on_the_results": {"doubts": ["In r²SCAN, PBEsol and RPBE, on the faces, the cell without the guest is magnetic, and the guest can change its moments.", "The clean NiAl parts more easily within itself, so this isn't where the joint would break, and its own atoms may also gain by staying on the other face.", "So its faces are metastable, and the value of a guest that disturbs them is unsure by up to about 1.0 eV."]}}, "structure": {"about": "The lowest form at the interface, relaxed in r²SCAN, in Å, from the guest outwards. The interface is normal to z.", "cell": [[8.591, 0.0, 0.0], [0.0, 20.248, 0.0], [-0.206, -1.118, 22.998]], "atoms": "Al 0.00 0.00 0.00; Ni 1.48 0.01 -1.90; Ni -1.43 1.95 -0.12; Ni -1.54 0.02 -1.87; Ni 1.43 -1.96 0.01; Ni 1.32 2.06 -0.12; Al -0.08 -2.01 -1.76; Al 2.82 0.14 0.35; Al -0.04 2.04 -2.02; Al -0.01 2.22 1.88; Al -2.91 0.11 0.45; O 2.63 -0.38 2.03; O -1.51 1.54 2.56; O -2.95 -1.19 1.73; O 1.13 1.65 3.05; Al -0.04 0.00 -3.90; Al -2.84 -2.03 -1.74; Si 2.11 0.43 3.30; Al 2.89 -2.02 -1.81; O -0.98 -1.47 3.54; Al -0.04 -3.96 0.61; Al 2.86 2.02 -1.94; Ni -0.13 4.03 0.24; Al -2.95 2.05 -1.94; O -1.54 -3.40 1.68; Si -2.16 -2.24 2.71; Ni 1.41 -2.01 -3.78; Ni -1.46 -2.01 -3.79; Ni 1.37 -4.01 -1.62; Ni -4.28 -0.03 -1.67; Ni -1.43 -4.07 -1.68; O 1.47 -0.62 4.37; Ni 1.39 4.05 -1.83; Ni 1.44 1.99 -3.96; Ni -1.50 2.04 -3.95; Ni -1.46 4.05 -1.92; Ni 4.22 2.12 0.06; Ni 4.28 -2.08 0.14; Al 2.89 -0.01 -3.89; Al -2.92 0.00 -3.89; Al 2.62 4.11 0.42; Al -2.76 4.04 0.21; Si -2.11 2.57 3.62; Al 2.85 -4.03 0.38; Si 0.01 -1.19 4.82; Al -2.82 -4.13 0.40; O 1.57 -4.50 1.73; Al 3.90 2.66 2.31; O 3.50 1.39 3.74; O -0.84 3.59 3.91; O 2.77 4.07 2.36; Al -0.01 -4.03 -3.72; Al -0.02 4.05 -3.90; O -3.33 3.43 3.07; O -3.14 -3.05 3.76; O -0.59 -0.10 5.85; O -2.67 1.77 4.93; Al -0.46 5.53 2.05; Ni 1.40 -0.02 -5.93; Ni 4.30 -2.05 -3.80; Ni -4.27 -4.03 -1.69; Ni -1.44 0.00 -5.95; Ni 4.22 4.07 -1.77; O 0.16 -2.61 5.58; Al 2.83 -4.04 -3.72; O 2.91 -3.83 3.87; Ni 4.25 2.03 -4.01; Al -2.85 -4.05 -3.73; Al -0.03 -2.02 -5.90; Al 2.82 4.04 -3.85; Ni -1.39 -6.10 0.08; Ni 1.32 6.15 0.11; Ni 1.38 -6.14 0.16; Ni -1.48 6.12 -0.01; Al -0.02 2.02 -5.98; Al 0.01 -6.06 -1.77; Al -2.92 4.06 -3.87; Al -0.02 6.05 -1.85; Si 2.08 -5.07 3.22; Si 0.10 3.85 5.22; O 0.12 2.49 6.05; O 1.59 4.28 4.74; Si 2.19 5.14 3.48; O 1.04 6.00 2.81; O 0.73 -5.39 4.02; Al 2.83 -2.02 -5.84; Al -2.84 -2.03 -5.87; Si -4.25 1.52 5.19; Al 2.83 -6.07 -1.74; Al 2.82 6.08 -1.75; Al 2.81 1.99 -6.01; Al -2.88 2.00 -5.99; Si -0.28 1.14 6.84; Al -2.87 -6.08 -1.75; Al -2.92 6.07 -1.87; O 4.06 0.10 5.83; O -1.62 6.17 3.17; Ni 1.36 -4.03 -5.74; Ni -1.39 -4.06 -5.74; Ni -1.42 -6.08 -3.72; Ni 1.41 -6.07 -3.76; Ni 1.40 4.04 -5.90; Ni -1.46 4.03 -5.90; Ni 1.43 6.08 -3.81; Ni -1.45 6.11 -3.84; Ni 4.29 -0.03 -5.98; Si -4.32 -3.62 4.74; Ni 4.26 -6.06 0.11; Ni -4.25 6.09 0.08; O 4.01 -2.53 5.90; O 3.75 2.73 6.06; Si -0.33 -3.66 6.70; O 2.99 -6.37 3.14; O -1.65 -6.52 4.05; O 1.04 0.86 7.74; Si -0.35 -6.14 4.94; O -0.60 5.03 6.05; O -0.77 -5.08 6.07; Al 0.00 -0.02 -7.96; Si 4.07 -1.19 6.79; O -1.61 1.36 7.74; O 3.35 6.13 4.02; Al 0.02 -8.09 0.28; Al -0.08 8.11 0.11; Ni 4.31 -4.06 -5.72; O 2.74 -1.12 7.71; O -1.65 -3.16 7.46; Ni 4.22 4.03 -5.87; Ni 4.28 -6.05 -3.73; Ni 4.21 6.07 -3.80; O -3.16 -1.07 7.65; Ni 1.37 -2.04 -8.02; Ni 1.38 -8.08 -1.81; Al 0.01 -6.08 -5.78; Ni -1.45 -8.10 -1.79; Ni 1.49 8.11 -1.71; Al -0.03 6.07 -5.86; Ni -1.52 8.10 -1.83; Ni -1.40 2.01 -8.11; Al 2.86 -0.04 -7.97; O -4.03 -5.03 5.50; Ni -1.36 -2.05 -8.12; Al -2.88 -0.03 -8.00; Ni 1.32 2.03 -8.17; Al -2.92 -8.08 0.47; Ni 2.85 -8.12 0.11; Al 2.92 8.08 0.66; Al -2.81 8.17 0.54; Si -2.05 7.63 3.57; O 0.89 -3.85 7.73; O -3.78 5.19 5.93; Al 3.47 -7.77 2.27; Al 2.82 -6.07 -5.73; O -3.30 -7.83 2.35; Al -2.84 -6.08 -5.75; Al -0.01 -4.07 -7.88; Si 2.11 0.06 8.62; Al -0.06 4.08 -7.89; Al -2.92 6.06 -5.83; Al 2.82 6.07 -5.88; Al 0.01 8.10 -3.79; Al -0.03 -8.11 -3.81; Si -2.21 -2.06 8.49; Si -2.24 -7.96 3.60; Si -4.31 4.02 6.90; Al 2.82 -4.06 -7.63; O -3.04 3.60 7.78; Al -2.79 -4.09 -7.70; Ni 4.29 -2.07 -7.85; O -2.42 8.61 2.31; Al -2.93 4.03 -7.83; Si -2.17 2.58 8.67; Al 2.81 4.04 -7.90; Ni -4.27 -8.08 -1.81; Ni 4.27 1.99 -8.04; Ni 4.25 8.13 -1.66; O -0.94 -1.37 9.21; Al 2.84 -8.08 -3.78; O 0.24 -7.48 5.64; Al 2.84 8.12 -3.75; Al -2.86 -8.10 -3.79; Al -2.94 8.10 -3.79; Si -0.37 6.28 7.03; Si -4.31 6.56 5.25; O -3.12 7.55 4.76; O 3.03 4.53 7.76; O 3.18 8.65 2.36; O -0.76 8.63 3.99; O -1.07 -8.94 3.21; O 0.17 7.55 6.19; O 3.36 0.94 9.14; O 2.91 -5.53 7.54; O -0.84 3.29 9.21; Si 4.08 -6.12 6.61; Ni -1.33 -6.07 -7.76; Si 2.00 -4.65 8.56; Ni -1.43 -0.15 -9.86; Ni 1.52 -0.01 -9.86; O 0.73 5.88 8.11; O 1.37 -0.45 9.94; Ni -1.47 8.09 -5.79; Ni -1.49 6.08 -7.88; Ni 1.42 -6.12 -7.89; Ni 1.44 8.09 -5.85; Ni 1.39 -8.12 -5.83; Ni 1.37 6.12 -7.94; Ni -1.45 -8.12 -5.86; O 3.47 -7.48 5.90; Ni -1.39 -10.05 0.02; Al -0.79 9.85 2.34; Ni 1.34 10.10 0.20; Al 0.03 10.12 -1.84; Si 0.26 8.86 5.28; O 1.74 9.05 4.66; O -3.07 -8.62 4.82; O -1.79 6.66 7.71; O 2.90 -3.52 9.30; O 3.16 -9.18 3.75; O 3.51 7.44 6.37; Si 2.01 5.20 8.81; Si 2.29 9.64 3.24; O -3.22 -6.53 7.49; O -3.13 -2.68 9.64; O 1.01 -10.20 2.35; Si 0.00 -1.08 10.50; Al -0.04 2.25 -10.33; Al -2.96 -2.11 -9.95; Al 2.93 -2.19 -9.95; O -3.10 2.14 9.91; Ni 1.67 -4.18 -9.61; Ni 4.22 -6.06 -7.63; Al -2.84 2.02 -10.05; Al 0.02 -2.34 -10.38; Al 2.81 2.12 -10.07; Ni -1.64 4.13 -9.71; Al -2.90 10.13 -1.80; Al 2.82 10.18 -1.72; Ni 1.35 4.29 -9.76; O 1.54 4.06 9.85; Ni -1.68 -4.19 -9.80; Ni 4.22 8.09 -5.78; Ni 4.26 6.03 -7.89; Ni 4.23 0.09 -9.97; Ni 4.33 -8.09 -5.78; Ni -1.45 10.09 -3.79; Ni 1.43 10.13 -3.80; Si 0.00 -8.62 6.75; Ni -4.29 -10.10 0.08; Si 3.99 -8.85 5.22; Si 0.10 3.65 10.47; Ni 4.29 -4.16 -9.41; O -1.24 -6.18 9.26; Al -0.05 8.13 -7.75; O 1.27 -5.58 9.67; Al -0.05 -8.13 -7.86; O -1.29 -8.29 7.65; Si -2.19 -7.24 8.50; Si -4.37 1.31 10.46; Ni 4.30 4.10 -9.74; Al 2.91 -8.08 -7.68; Al -2.94 8.07 -7.70; O -0.62 1.02 -11.49; Si -4.33 -3.58 10.17; Al -2.86 -8.04 -7.89; Ni 4.25 10.16 -3.77; O 0.50 -2.29 11.44; Al -0.02 10.11 -5.84; O 1.33 -8.73 7.67; Al 2.90 8.13 -7.92; Al -0.08 -6.24 -9.92; Ni -2.89 -6.24 -9.51; O 0.35 2.39 11.49; O -0.22 -10.08 6.08; Al -0.21 6.24 -10.02; O 2.74 6.41 9.58; Si -2.45 7.63 8.81; Si 3.77 8.83 7.16; O -3.71 0.14 11.40; Si -0.13 -5.93 10.44; Al 2.85 10.12 -5.80; Al -2.89 10.12 -5.78; O -3.85 -5.10 10.19; Al 2.86 6.19 -9.93; Al -3.02 6.26 -9.97; Al 3.07 -6.21 -10.00; O 4.20 -1.85 -11.30; O -0.58 4.88 11.25; O -3.47 8.68 8.08; O -0.63 -4.72 11.41; O 2.42 9.10 8.02; O 3.47 3.17 -11.44; O -3.28 6.79 9.90; O 3.93 -10.13 6.18; Ni 1.25 8.07 -9.66; Ni 1.62 -8.15 -9.56; Ni -1.55 8.24 -9.57; O -1.21 8.35 9.56; Al -3.49 -4.94 -11.41; Ni 1.50 10.12 -7.88; O -3.01 -8.10 9.61; Ni -1.56 10.14 -7.88; Si 3.88 6.70 10.66; Si 1.90 -9.80 8.74; Ni 4.10 -8.39 -9.64; O 0.03 -7.25 11.35; Ni 4.30 10.17 -7.76; O 3.18 -9.21 9.49; Ni -3.92 8.73 -9.68; O 4.16 6.56 -11.27; Si -0.22 9.10 10.59; O 3.70 -7.40 11.26; O 0.69 -10.13 9.76; Al 0.02 10.20 -9.76; Si -4.25 -8.68 10.46; O 3.54 8.05 11.47; O -0.96 -9.37 -11.23; Al 2.64 10.03 -10.40; O 1.02 9.44 -11.37; O -3.52 -8.66 -11.49; Al -2.56 10.58 -10.35"}, "run_times": ["relaxations with the learned potential PET-MAD, which propose the guest's sites, 3 runs (128 to 320 atoms): 72 to 2,640 s each on 16 vCPUs (AMD EPYC, Intel Xeon).", "r²SCAN relaxation, 2 runs (128 atoms): 140 to 181 s each on 8 vCPUs (AMD EPYC).", "r²SCAN single point, with a search for lower electronic states, in the DFT code (128 atoms): 41 s on one H100.", "r²SCAN single point, with a search for lower electronic states, in the DFT code (128 atoms): 469 s on 16 vCPUs (Intel Xeon).", "PBEsol stresses of the perfect crystal, for its lattice, in the DFT code (2 atoms): 5 s on 16 vCPUs (AMD EPYC).", "PBEsol single point, with a search for lower electronic states, in the DFT code, 6 runs (128 to 320 atoms): 19 to 124 s each on one H200.", "RPBE stresses of the perfect crystal, for its lattice, in the DFT code (2 atoms): 7 s on 16 vCPUs (AMD EPYC).", "RPBE single point, with a search for lower electronic states, in the DFT code, 5 runs (128 to 320 atoms): 19 to 150 s each on one H200.", "RPBE single point, with a search for lower electronic states, in the DFT code (128 atoms): 23 s on one H100.", "r²SCAN relaxation, 21 runs (320 atoms): 13 to 109 s each on one H200.", "r²SCAN single point, with a search for lower electronic states, in the DFT code, 11 runs (320 atoms): 88 to 514 s each on one H200."]}